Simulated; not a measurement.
{"series": "The ions of HfHFₙ, in the gas", "what_changes": "the number of F ligands, n", "about": "These values are gathered from the members' own records, and the series may have further members that aren't given here. A pair of members is compared in the methods that have both. The methods disagree on it if two put it in opposite orders, each by more than any stated margin, and it's otherwise too close to tell if one is within that margin. Signs are counted likewise. A percentage is null where the mean size is within the margin. Agreement between methods doesn't show that they're right.", "quantities": [{"quantity": "the vertical ionisation energy, in eV", "methods_and_checks": ["Single points in PySCF, in a triple-zeta basis with diffuse functions (quadruple zeta for CCSD(T)), on ωB97X-D3(BJ) structures, with a shared spin–orbit shift and, unless the value is vertical, zero-point energy. A member may never have been made. The check that follows covers only the members that are marked as within it. On 24 measured vertical ionisation energies of transition metals' compounds (d⁰ and d¹⁰ halides and oxides, metallocenes and two carbonyls), ωB97M-V is off by a mean of 0.22 eV (2.3%), which passes the limit of 5% that was set beforehand, as do its trends."], "members": [{"member": "HfH", "note": "The spin–orbit shift, which is only rough for a transition metal's ions, is 0.14 eV for this value. In ωB97M-V, HfH⁺ at the neutral's structure is a mixture of spins (⟨S²⟩ is 0.53, against 0.00 for a pure singlet), and no energy is corrected for that.", "ωB97M-V": 6.85, "PBE0-D3(BJ)": 6.8, "r²SCAN-D4": 6.84, "B2GP-PLYP-D3(BJ)": 6.81, "CCSD(T)": 6.91}, {"member": "HfHF", "note": "In ωB97M-V, HfHF is a mixture of spins (⟨S²⟩ is 0.15, against 0.00 for a pure singlet), and no energy is corrected for that.", "ωB97M-V": 7.45, "PBE0-D3(BJ)": 7.39, "r²SCAN-D4": 7.41, "B2GP-PLYP-D3(BJ)": 7.33, "CCSD(T)": 7.47}, {"member": "HfHF2", "ωB97M-V": 8.11, "PBE0-D3(BJ)": 8.22, "r²SCAN-D4": 8.3, "B2GP-PLYP-D3(BJ)": 8.15, "CCSD(T)": 8.1}, {"member": "HfHF3", "ωB97M-V": 12.16, "PBE0-D3(BJ)": 11.89, "r²SCAN-D4": 11.8, "B2GP-PLYP-D3(BJ)": 11.92, "CCSD(T)": 11.99}], "agreement": {"margin": 0.05, "all methods": {"on_each_member's_sign": {"agree": 4, "disagree": 0}, "on_each_pair's_order": {"agree": 6, "disagree": 0}}, "PBE0-D3(BJ) against ωB97M-V": {"on_each_member's_sign": {"agree": 4, "disagree": 0}, "on_each_pair's_order": {"agree": 6, "disagree": 0}, "mean_difference": -0.0675, "mean_absolute_difference_as_percent_of_the_mean_size": 1.4, "mean_absolute_difference_in_changes_between_members_as_percent_of_their_mean_size": 6.9}, "r²SCAN-D4 against ωB97M-V": {"on_each_member's_sign": {"agree": 4, "disagree": 0}, "on_each_pair's_order": {"agree": 6, "disagree": 0}, "mean_difference": -0.055, "mean_absolute_difference_as_percent_of_the_mean_size": 1.7, "mean_absolute_difference_in_changes_between_members_as_percent_of_their_mean_size": 10.1}, "B2GP-PLYP-D3(BJ) against ωB97M-V": {"on_each_member's_sign": {"agree": 4, "disagree": 0}, "on_each_pair's_order": {"agree": 6, "disagree": 0}, "mean_difference": -0.09, "mean_absolute_difference_as_percent_of_the_mean_size": 1.3, "mean_absolute_difference_in_changes_between_members_as_percent_of_their_mean_size": 5.5}, "CCSD(T) against ωB97M-V": {"on_each_member's_sign": {"agree": 4, "disagree": 0}, "on_each_pair's_order": {"agree": 6, "disagree": 0}, "mean_difference": -0.025, "mean_absolute_difference_as_percent_of_the_mean_size": 0.8, "mean_absolute_difference_in_changes_between_members_as_percent_of_their_mean_size": 4.3}}}, {"quantity": "the adiabatic ionisation energy, in eV", "methods_and_checks": ["Single points in PySCF, in a triple-zeta basis with diffuse functions (quadruple zeta for CCSD(T)), on ωB97X-D3(BJ) structures, with a shared spin–orbit shift and, unless the value is vertical, zero-point energy. A member may never have been made. Each ion has the lowest form that any start reached. Other isomers weren't searched for, and may lie lower. The check that follows covers only the members that are marked as within it. On 23 measured adiabatic ionisation energies of transition metals' compounds (small oxides, carbonyls, Cp compounds and three monofluorides), ωB97M-V is off by a mean of 0.22 eV (2.9%), which passes the limit of 5% that was set beforehand, as do its trends."], "members": [{"member": "HfH", "note": "The spin–orbit shift, which is only rough for a transition metal's ions, is 0.11 eV for this value. In ωB97M-V, HfH⁺ is a mixture of spins (⟨S²⟩ is 0.50, against 0.00 for a pure singlet), and no energy is corrected for that.", "ωB97M-V": 6.77, "PBE0-D3(BJ)": 6.74, "r²SCAN-D4": 6.78, "B2GP-PLYP-D3(BJ)": 6.75, "CCSD(T)": 6.86}, {"member": "HfHF", "note": "In ωB97M-V, HfHF is a mixture of spins (⟨S²⟩ is 0.15, against 0.00 for a pure singlet), and no energy is corrected for that.", "ωB97M-V": 7.22, "PBE0-D3(BJ)": 7.12, "r²SCAN-D4": 7.11, "B2GP-PLYP-D3(BJ)": 7.09, "CCSD(T)": 7.25}, {"member": "HfHF2", "ωB97M-V": 7.66, "PBE0-D3(BJ)": 7.7, "r²SCAN-D4": 7.72, "B2GP-PLYP-D3(BJ)": 7.69, "CCSD(T)": 7.68}, {"member": "HfHF3", "ωB97M-V": 11.15, "PBE0-D3(BJ)": 10.93, "r²SCAN-D4": 10.92, "B2GP-PLYP-D3(BJ)": 11.0, "CCSD(T)": 11.09}], "agreement": {"margin": 0.05, "all methods": {"on_each_member's_sign": {"agree": 4, "disagree": 0}, "on_each_pair's_order": {"agree": 6, "disagree": 0}}, "PBE0-D3(BJ) against ωB97M-V": {"on_each_member's_sign": {"agree": 4, "disagree": 0}, "on_each_pair's_order": {"agree": 6, "disagree": 0}, "mean_difference": -0.0775, "mean_absolute_difference_as_percent_of_the_mean_size": 1.2, "mean_absolute_difference_in_changes_between_members_as_percent_of_their_mean_size": 6.3}, "r²SCAN-D4 against ωB97M-V": {"on_each_member's_sign": {"agree": 4, "disagree": 0}, "on_each_pair's_order": {"agree": 6, "disagree": 0}, "mean_difference": -0.0675, "mean_absolute_difference_as_percent_of_the_mean_size": 1.3, "mean_absolute_difference_in_changes_between_members_as_percent_of_their_mean_size": 7.3}, "B2GP-PLYP-D3(BJ) against ωB97M-V": {"on_each_member's_sign": {"agree": 4, "disagree": 0}, "on_each_pair's_order": {"agree": 6, "disagree": 0}, "mean_difference": -0.0675, "mean_absolute_difference_as_percent_of_the_mean_size": 1.0, "mean_absolute_difference_in_changes_between_members_as_percent_of_their_mean_size": 4.8}, "CCSD(T) against ωB97M-V": {"on_each_member's_sign": {"agree": 4, "disagree": 0}, "on_each_pair's_order": {"agree": 6, "disagree": 0}, "mean_difference": 0.02, "mean_absolute_difference_as_percent_of_the_mean_size": 0.6, "mean_absolute_difference_in_changes_between_members_as_percent_of_their_mean_size": 3.4}}}, {"quantity": "the adiabatic electron affinity, in eV", "methods_and_checks": ["Single points in PySCF, in a triple-zeta basis with diffuse functions (quadruple zeta for CCSD(T)), on ωB97X-D3(BJ) structures, with a shared spin–orbit shift and, unless the value is vertical, zero-point energy. A member may never have been made. Each ion has the lowest form that any start reached. Other isomers weren't searched for, and may lie lower. The check that follows covers only the members that are marked as within it. On 36 measured adiabatic electron affinities of transition metals' compounds (mostly oxides and carbonyls, with only two halides), ωB97M-V is off by a mean of 0.20 eV (9.8%), which passes the limit of 12% that was set beforehand, as do its trends."], "members": [{"member": "HfH", "note": "It's within the check.", "ωB97M-V": 0.22, "PBE0-D3(BJ)": 0.45, "r²SCAN-D4": 0.51, "B2GP-PLYP-D3(BJ)": 0.23, "CCSD(T)": 0.31}, {"member": "HfHF", "note": "In ωB97M-V, HfHF is a mixture of spins (⟨S²⟩ is 0.15, against 0.00 for a pure singlet), and no energy is corrected for that.", "ωB97M-V": 0.66, "PBE0-D3(BJ)": 0.71, "r²SCAN-D4": 0.71, "B2GP-PLYP-D3(BJ)": 0.68, "CCSD(T)": 0.73}, {"member": "HfHF2", "ωB97M-V": 0.86, "PBE0-D3(BJ)": 0.79, "r²SCAN-D4": 0.73, "B2GP-PLYP-D3(BJ)": 0.88, "CCSD(T)": 1.0}, {"member": "HfHF3", "ωB97M-V": 0.21, "PBE0-D3(BJ)": 0.26, "r²SCAN-D4": 0.28, "B2GP-PLYP-D3(BJ)": 0.21, "CCSD(T)": 0.23}], "agreement": {"margin": 0.05, "all methods": {"on_each_member's_sign": {"agree": 4, "disagree": 0}, "on_each_pair's_order": {"agree": 4, "disagree": 0, "too_close_to_tell": 2}}, "PBE0-D3(BJ) against ωB97M-V": {"on_each_member's_sign": {"agree": 4, "disagree": 0}, "on_each_pair's_order": {"agree": 5, "disagree": 0, "too_close_to_tell": 1}, "mean_difference": 0.065, "mean_absolute_difference_as_percent_of_the_mean_size": 20.5, "mean_absolute_difference_in_changes_between_members_as_percent_of_their_mean_size": 37.7}, "r²SCAN-D4 against ωB97M-V": {"on_each_member's_sign": {"agree": 4, "disagree": 0}, "on_each_pair's_order": {"agree": 4, "disagree": 0, "too_close_to_tell": 2}, "mean_difference": 0.07, "mean_absolute_difference_as_percent_of_the_mean_size": 27.7, "mean_absolute_difference_in_changes_between_members_as_percent_of_their_mean_size": 53.6}, "B2GP-PLYP-D3(BJ) against ωB97M-V": {"on_each_member's_sign": {"agree": 4, "disagree": 0}, "on_each_pair's_order": {"agree": 5, "disagree": 0, "too_close_to_tell": 1}, "mean_difference": 0.0125, "mean_absolute_difference_as_percent_of_the_mean_size": 2.6, "mean_absolute_difference_in_changes_between_members_as_percent_of_their_mean_size": 2.9}, "CCSD(T) against ωB97M-V": {"on_each_member's_sign": {"agree": 4, "disagree": 0}, "on_each_pair's_order": {"agree": 5, "disagree": 0, "too_close_to_tell": 1}, "mean_difference": 0.08, "mean_absolute_difference_as_percent_of_the_mean_size": 16.4, "mean_absolute_difference_in_changes_between_members_as_percent_of_their_mean_size": 15.9}}}, {"quantity": "the peak of the total cross section for ionisation by electrons, in Å²", "methods_and_checks": ["The binary-encounter-Bethe (BEB) model, on PySCF's Hartree–Fock orbitals with its threshold moved to DFT's ionisation energy, or on G₀W₀'s levels from ωB97X-D3(BJ). Both have core potentials beyond Ne. On 1 measured peak cross section of a transition metal's compound, BEB on Hartree–Fock's levels is off by 0.30 Å² (2.0%), but that is too few to judge."], "members": [{"member": "HfH", "BEB on Hartree–Fock's levels": 7.54, "BEB on G₀W₀'s levels": 7.89}, {"member": "HfHF", "note": "In ωB97M-V, HfHF is a mixture of spins (⟨S²⟩ is 0.15, against 0.00 for a pure singlet), and no energy is corrected for that.", "BEB on Hartree–Fock's levels": 6.5, "BEB on G₀W₀'s levels": 7.19}, {"member": "HfHF2", "BEB on Hartree–Fock's levels": 6.28, "BEB on G₀W₀'s levels": 7.26}, {"member": "HfHF3", "BEB on Hartree–Fock's levels": 6.45, "BEB on G₀W₀'s levels": 7.66}], "agreement": {"BEB on G₀W₀'s levels against BEB on Hartree–Fock's levels": {"on_each_member's_sign": {"agree": 4, "disagree": 0}, "on_each_pair's_order": {"agree": 4, "disagree": 2}, "mean_difference": 0.807, "mean_absolute_difference_as_percent_of_the_mean_size": 12.1, "mean_absolute_difference_in_changes_between_members_as_percent_of_their_mean_size": 74.9}}}, {"quantity": "the mean static electronic polarisability, in Å³", "methods_and_checks": ["ωB97M-V without its VV10 term, in PySCF, with all electrons in x2c-TZVPPall and diffuse functions. The polarisability is the electronic part alone, from the dipole in small static fields. The check that follows covers only the members that are marked as within it. On 16 measured polarisabilities (of hydrides, halides, three metallocenes and OsO4), ωB97M-V is off by a mean of 0.31 Å³ (3.6%), which passes the limit of 6% that was set beforehand, as do its trends."], "members": [{"member": "HfH", "ωB97M-V": 13.2}, {"member": "HfHF", "note": "In ωB97M-V, HfHF is a mixture of spins (⟨S²⟩ is 0.15, against 0.00 for a pure singlet), and no energy is corrected for that.", "ωB97M-V": 10.6}, {"member": "HfHF2", "ωB97M-V": 7.4}, {"member": "HfHF3", "ωB97M-V": 5.67}]}]}